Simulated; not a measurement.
{"material": "amorphous Hf₅₆Al₄₄ oxide", "family": "amorphous high-κ oxides", "design": {"base": "Hf", "second": "Al", "second_percent": 44, "third": null, "third_percent": 0, "fourth": null, "fourth_percent": 0, "nitrogen": 0}, "nominal_atomic_percent": {"Al": 15.83, "Hf": 20.14, "O": 64.03}, "method": "One cell of this glass, which learned potentials quenched from the melt and DFT then relaxed. One cell's values scatter about the glass's. Springs kept the hot anions from pairing. So fast a quench leaves more disorder than a real glass has, and the composition may really crystallise or unmix. VASP then calculated the cells in r²SCAN+rVV10 at one k-point, without spin. A cell counts as relaxed if no force is over 0.15 eV/Å. A learned potential proposes how the ions follow a strain or a field, and directions in which it slides are pinned. That can leave one cell's modulus a fifth too high. The moduli are Voigt's averages, an upper bound. Neighbours are counted within 1.32 times the cation's usual distance to its three nearest anions, and their means are over the cations. The mean bond length averages each kind of bond's median. The formation energy is from the elements' crystals and molecules, whose runs had their own cutoff and k-meshes, with no correction. The electrons' responses are plain r²SCAN's. The spectrum is of independent electrons on a finer mesh, with the empty bands raised by HSE06's shift. Tauc's line is fitted where α is 30,000 to 200,000 per cm, and no gap is given where it ends well below the cells' lowest transitions. The index is at 633 nm, from ε∞ in a finite field, with that spectrum's dispersion.", "check_against_measurements": {"summary": "Against measurements on dense films and bulk glasses of oxides and oxynitrides, this method's mean error, and its root-mean-square error in a change, were: density 1% low and 5% (45 cases); Young's modulus 18% low and 21% (29 cases); index 1% high and 3% (34 cases); dielectric constant κ 3% low and 37% (76 cases); Tauc gap 13% low and 23% (31 cases, and 1 with no value). Over amorphous materials of all sorts, they were 1% high and 2% for 50 bond lengths, and 1% high and 13% for 53 coordination numbers. No formation energy or thermal conductivity was compared.", "properties": {"density": {"bar": "met", "least_change_taken_as_resolved": "12%"}, "Young's modulus": {"bar": "missed, with an error in a change of 21% (23% among films), against a bar of 11% and 64% for predicting no change", "least_change_taken_as_resolved": "26%"}, "refractive index": {"bar": "missed, with an error in a change of 4.1% among films, against a bar of 3.5% and 19% for predicting no change", "least_change_taken_as_resolved": "7%"}, "dielectric constant κ": {"bar": "missed, with an error in a change of 37% (45% among films), against a bar of 15% and 90% for predicting no change", "least_change_taken_as_resolved": "57%"}, "Tauc gap": {"bar": "missed, with an error in a change of 23%, against a bar of 9% and 39% for predicting no change", "least_change_taken_as_resolved": "26%"}, "mean bond length": {"bar": "missed, with an error in a change of 2.7% among films, against a bar of 2% and 22% for predicting no change", "least_change_taken_as_resolved": "4%"}, "mean coordination number": {"bar": "missed, with an error in a change of 13% (15% among films), against a bar of 10% and 69% for predicting no change", "least_change_taken_as_resolved": "17%"}}}, "atoms_in_the_cell": {"Al": 16, "Hf": 20, "O": 64}, "density_g_per_cm3": 7.228, "youngs_modulus_gpa": 150.858, "mean_coordination": 5.611, "mean_bond_length_angstrom": 1.997, "formation_energy_ev_per_atom": -3.509, "static_dielectric_constant": 14.603, "refractive_index": 1.946, "tauc_gap_ev": 5.618, "bulk_modulus_gpa": 140.649, "shear_modulus_gpa": 57.09, "electronic_dielectric_constant": 3.694, "hse06_gap_between_levels_at_gamma_ev": 5.346, "failures": [], "structure_from_the_learned_potential": {"cubic_cell_side_angstrom": 10.507, "positions_angstrom": {"Al": [[6.226, 1.442, 7.697], [4.062, 2.959, 8.583], [7.758, 2.81, 2.959], [6.172, 1.522, 4.963], [5.506, 6.835, 3.957], [1.419, 1.854, 9.572], [8.153, 7.13, 7.408], [3.588, 5.038, 3.107], [8.073, 0.387, 9.355], [6.532, 2.227, 0.308], [2.742, 4.594, 0.412], [6.561, 9.135, 5.781], [0.832, 4.781, 8.546], [3.438, 8.183, 5.092], [9.563, 7.846, 4.855], [5.825, 8.712, 8.812]], "Hf": [[6.154, 4.95, 9.271], [1.486, 7.528, 2.019], [6.7, 9.801, 1.919], [2.862, 0.021, 7.56], [9.813, 10.488, 1.277], [3.948, 5.361, 6.123], [1.762, 10.319, 3.724], [10.203, 9.186, 7.93], [1.08, 2.67, 2.282], [9.016, 7.155, 0.121], [3.8, 10.029, 0.368], [5.187, 6.871, 0.917], [9.504, 3.978, 0.181], [4.478, 1.851, 2.657], [9.765, 2.064, 7.352], [9.256, 0.299, 4.635], [3.025, 7.409, 8.813], [9.427, 5.253, 3.351], [7.484, 4.427, 5.884], [1.413, 3.253, 5.323]], "O": [[6.942, 6.386, 0.025], [8.421, 10.483, 2.767], [0.102, 3.12, 9.008], [2.138, 5.697, 9.376], [5.299, 0.825, 0.859], [9.281, 0.052, 6.813], [0.173, 9.335, 4.679], [5.787, 0.327, 3.446], [0.547, 4.097, 3.777], [3.238, 8.032, 0.429], [8.444, 8.858, 0.987], [0.964, 4.164, 0.886], [5.812, 5.657, 5.396], [6.216, 0.295, 6.216], [8.608, 6.273, 4.935], [9.35, 3.773, 6.435], [8.737, 8.029, 8.836], [9.854, 5.486, 9.333], [4.168, 1.566, 7.507], [2.284, 1.885, 3.953], [4.995, 2.607, 4.342], [3.698, 6.514, 4.326], [6.523, 10.394, 8.762], [7.54, 3.74, 10.297], [0.533, 1.592, 0.601], [5.225, 5.627, 2.615], [9.305, 3.124, 2.121], [2.824, 9.849, 5.651], [6.314, 2.746, 1.983], [0.411, 7.491, 0.373], [2.635, 0.526, 9.707], [0.001, 7.025, 3.402], [7.708, 4.306, 3.846], [3.215, 7.149, 6.736], [6.486, 2.81, 6.477], [4.568, 4.485, 7.843], [8.025, 1.798, 8.304], [3.078, 4.25, 4.707], [3.18, 3.441, 2.013], [5.685, 8.886, 0.21], [5.655, 2.614, 9.27], [7.415, 5.54, 7.678], [9.059, 5.591, 1.435], [0.893, 9.485, 1.912], [7.852, 0.994, 0.474], [2.704, 3.137, 9.664], [4.133, 9.3, 8.574], [2.627, 8.513, 3.493], [5.226, 8.333, 5.003], [1.164, 1.173, 7.852], [1.628, 8.828, 8.179], [3.108, 0.335, 2.106], [9.722, 7.651, 6.659], [0.116, 1.707, 5.495], [6.739, 8.208, 7.275], [8.099, 9.006, 4.899], [5.029, 7.002, 9.036], [7.858, 1.826, 4.436], [1.65, 4.359, 7.002], [2.688, 5.892, 1.811], [4.561, 4.994, 0.079], [0.091, 0.991, 3.056], [6.055, 7.95, 2.555], [9.735, 10.35, 9.56]]}}, "structure_relaxed_by_dft": {"cubic_cell_side_angstrom": 10.491, "positions_angstrom": {"Al": [[6.212, 1.435, 7.696], [4.053, 2.968, 8.564], [7.746, 2.798, 2.954], [6.158, 1.531, 4.975], [5.509, 6.811, 3.965], [1.412, 1.856, 9.549], [8.134, 7.116, 7.39], [3.583, 5.027, 3.104], [8.064, 0.37, 9.335], [6.519, 2.22, 0.306], [2.742, 4.587, 0.407], [6.551, 9.123, 5.768], [0.837, 4.78, 8.531], [3.434, 8.167, 5.083], [9.55, 7.83, 4.837], [5.816, 8.695, 8.806]], "Hf": [[6.154, 4.934, 9.253], [1.486, 7.524, 1.999], [6.699, 9.777, 1.92], [2.854, 0.023, 7.552], [9.803, 10.468, 1.266], [3.902, 5.345, 6.12], [1.771, 10.303, 3.728], [10.18, 9.163, 7.909], [1.089, 2.662, 2.284], [9.0, 7.124, 0.111], [3.786, 10.02, 0.373], [5.178, 6.855, 0.925], [9.5, 3.94, 0.184], [4.481, 1.852, 2.656], [9.743, 2.063, 7.337], [9.245, 0.304, 4.616], [3.012, 7.412, 8.81], [9.413, 5.24, 3.343], [7.465, 4.42, 5.865], [1.41, 3.237, 5.324]], "O": [[6.934, 6.37, 0.025], [8.408, 0.01, 2.75], [0.107, 3.122, 8.98], [2.14, 5.689, 9.371], [5.278, 0.833, 0.847], [9.256, 0.048, 6.805], [0.171, 9.315, 4.662], [5.781, 0.331, 3.442], [0.534, 4.072, 3.773], [3.232, 8.021, 0.448], [8.441, 8.832, 0.998], [0.972, 4.155, 0.883], [5.792, 5.63, 5.402], [6.199, 0.292, 6.213], [8.575, 6.271, 4.918], [9.358, 3.776, 6.408], [8.706, 8.025, 8.818], [9.839, 5.477, 9.318], [4.162, 1.566, 7.499], [2.285, 1.879, 3.973], [4.986, 2.619, 4.344], [3.693, 6.499, 4.331], [6.507, 10.374, 8.753], [7.533, 3.725, 10.284], [0.496, 1.617, 0.581], [5.217, 5.61, 2.619], [9.292, 3.112, 2.119], [2.821, 9.832, 5.64], [6.303, 2.746, 1.978], [0.413, 7.504, 0.344], [2.597, 0.514, 9.697], [0.005, 7.01, 3.397], [7.695, 4.297, 3.836], [3.206, 7.151, 6.733], [6.479, 2.8, 6.477], [4.57, 4.489, 7.83], [8.014, 1.792, 8.296], [3.047, 4.25, 4.68], [3.18, 3.433, 2.008], [5.681, 8.872, 0.221], [5.64, 2.611, 9.26], [7.414, 5.524, 7.666], [9.065, 5.572, 1.425], [0.899, 9.471, 1.91], [7.828, 0.977, 0.468], [2.699, 3.131, 9.65], [4.122, 9.296, 8.582], [2.639, 8.496, 3.472], [5.22, 8.319, 4.993], [1.179, 1.205, 7.814], [1.626, 8.825, 8.164], [3.086, 0.358, 2.102], [9.71, 7.628, 6.643], [0.103, 1.693, 5.476], [6.715, 8.187, 7.262], [8.086, 8.994, 4.881], [5.014, 7.002, 9.041], [7.843, 1.827, 4.442], [1.701, 4.365, 6.998], [2.682, 5.877, 1.808], [4.556, 4.982, 0.079], [0.106, 0.987, 3.043], [6.059, 7.927, 2.56], [9.73, 10.331, 9.54]]}}, "run_times": ["melt and quench on the learned potential PET-MAD-S 1.6, 6 runs (100 to 103 atoms): 4,019 to 4,903 s each on 4 vCPUs (Intel Xeon).", "r²SCAN+rVV10 relaxation in VASP, 6 runs (100 to 103 atoms): 232 to 485 s each on 16 vCPUs (AMD EPYC, Intel Xeon).", "r²SCAN response to a field in VASP, 4 runs (100 to 103 atoms): 766 to 1,653 s each on 16 vCPUs (AMD EPYC, Intel Xeon).", "r²SCAN+rVV10 force constants in VASP, 4 runs (100 to 103 atoms): 515 to 827 s each on 16 vCPUs (AMD EPYC, Intel Xeon).", "r²SCAN+rVV10 elastic constants in VASP, 6 runs (100 to 103 atoms): 650 to 1,843 s each on 16 vCPUs (AMD EPYC, Intel Xeon).", "HSE06 levels in VASP, 4 runs (100 to 103 atoms): 132 to 432 s each on 16 vCPUs (AMD EPYC, Intel Xeon).", "r²SCAN optical spectrum in VASP, 4 runs (100 to 103 atoms): 606 to 809 s each on 16 vCPUs (AMD EPYC)."]}